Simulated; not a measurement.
{"formula": "NiZn", "space_group": "P4/mmm", "property": "relaxed structure and formation energy", "method": {"name": "r²SCAN", "program": "dft", "known_error": "On alloys and other crystals with few anions or none in our tests, it missed measured formation enthalpies by 0.05 eV per atom and volumes by 1.5% on average. Its competing phases and elements may have used any of our builds. Put on one zero, their energies agreed within 0.13 meV per atom in nine of ten, but about one magnetic run in fifty ended in another state."}, "notes": ["The hull is built from a list of measured and predicted phases of these elements, in the same method. Most of those were relaxed by a learned potential and then loosely by DFT, which in a few left the potential's cell as it was.", "In our tests the cohesive energies of 22 transition metals missed by 0.4 eV per atom on average, and a compound carries its elements' errors in proportion.", "The states at the Fermi level are averaged over about 0.1 eV.", "The formation energy is relative to ferromagnetic fcc Ni and hcp Zn.", "A real form can lie above another if it is made at high pressure or temperature. DFT can also misrank two forms, as r²SCAN puts rutile above anatase, and hcp Co above bcc."], "caution": "Some of these results are doubtful; see the notes after them.", "values": {"formation_energy_eV_per_atom": -0.243, "energy_above_hull_meV_per_atom": 11, "cohesive_energy_eV_per_atom": 3.31, "band_gap_eV": 0.0, "states_at_fermi_level_per_eV_per_atom": 0.45, "unenhanced_sommerfeld_coefficient_mJ_per_K2_per_mol_of_atoms": 1.05, "density_g_per_cm3": 8.91, "volume_Å3_per_atom": 11.56, "magnetic_order": "none", "dimensions_of_bonding": 3, "is_polar": false, "nearest_neighbours_Å": {"Ni–Zn": 2.47}, "neighbours": {"Ni": "8 Zn at 2.47 Å and 6 Ni (2 at 2.75 and 4 at 2.90 Å)", "Zn": "8 Ni at 2.47 Å and 6 Zn (2 at 2.75 and 4 at 2.90 Å)"}, "lowest_mixture_of_other_formulas": [{"formula": "Ni5Zn6", "space_group": "Immm", "share_of_atoms": 0.611, "formation_energy_eV_per_atom": -0.209, "structure_is_from": "Alexandria"}, {"formula": "Ni4Zn3", "space_group": "R-3", "share_of_atoms": 0.389, "formation_energy_eV_per_atom": -0.193, "structure_is_from": "Alexandria"}], "energy_above_that_mixture_meV_per_atom": -40}, "measured": ["Measured at an unlisted temperature: a = 2.754 Å and c = 3.214 Å (Metallwirtschaft, Metallwissenschaft, Metalltechnik 15, 655, 1936; COD 1538139). Cells that old were often given in kX units, and so may be 0.2% too short. The relaxed volume is 5.2% smaller.", "Measured: volume 12.19 Å³/atom (diffraction)."], "structure": {"cell": {"a": 2.898, "c": 2.753}, "sites": [["Ni", "1a", 0, 0, 0], ["Zn", "1d", 0.5, 0.5, 0.5]], "relaxed_in": "r²SCAN", "before_relaxation": {"source": "a calculated one from the Open Quantum Materials Database", "space_group": "Pmma", "cell": {"a": 4.167, "b": 2.727, "c": 4.222}, "sites": [["Ni", "2e", 0.25, 0, 0.2102], ["Zn", "2f", 0.25, 0.5, 0.7147]]}}, "notes_on_the_results": {"notes": ["DFT reaches this structure both by itself and after a learned potential has taken the relaxation's first steps. No distortion of lower symmetry was looked for, except any that an order of spins or orbitals brings, so the crystal may be unstable against one.", "The crystal's relaxation began in space group Pmma with 4 atoms in the primitive cell, and ended within 0.03 Å of the higher symmetry of space group P4/mmm.", "The crystal lies 11 meV per atom above another structure of this formula, one from the Materials Project in space group P4/mmm too, with much the same sites. That structure has a formation energy of −0.254 eV per atom and 11.6 Å³ per atom, and is listed with 2 atoms in its primitive cell. On its own mesh of k-points, that structure's gap is zero in r²SCAN.", "No lower state came from starting with parallel spins.", "The lower structure of this formula is probably the crystal itself, calculated on other k-points, so the energy above the hull may be only their error."]}, "run_times": {"relaxation_and_ground_state": ["The learned potential PET-OMat, first guess at the structure, which DFT may not use (4 atoms): 13 s on 4 vCPUs (AMD EPYC).", "r²SCAN single point, 17 runs: from 3 s (2 atoms, 2,200 k-points, light settings) to 25 s (4 atoms, 648 k-points, spin-polarised, light settings) on 4 vCPUs, summing to 3.5 min.", "r²SCAN relaxation, 3 runs (4 atoms): from 7 s (784 k-points, spin-polarised, 7 steps) to 13 s (4,224 k-points, 8 steps) on 16 vCPUs (AMD EPYC), summing to 33 s.", "r²SCAN relaxation, 4 runs: from 9 s (4 atoms, 300 k-points, 5 steps) to 23 s (2 atoms, 3,744 k-points, 4 steps) on 4 vCPUs, summing to 55 s.", "r²SCAN single point with band energies (2 atoms, 1,792 k-points, bands at 733 k-points): 8 s on 4 vCPUs (Intel Xeon).", "Together these used 28 vCPU-minutes."]}}